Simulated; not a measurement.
{"series": "The ions of MCpCl(CO)2, in the gas", "what_changes": "the central atom, M", "about": "These values are gathered from the members' own records, and the series may have further members that aren't given here. A pair of members is compared in the methods that have both. The methods disagree on it if two put it in opposite orders, each by more than any stated margin, and it's otherwise too close to tell if one is within that margin. Signs are counted likewise. A percentage is null where the mean size is within the margin. Agreement between methods doesn't show that they're right.", "quantities": [{"quantity": "the vertical ionisation energy, in eV", "methods_and_checks": ["Single points in PySCF, in a triple-zeta basis with diffuse functions (quadruple zeta for CCSD(T)), on ωB97X-D3(BJ) structures, with a shared spin–orbit shift and, unless the value is vertical, zero-point energy. A member may never have been made. The check that follows covers only the members that are marked as within it. On 24 measured vertical ionisation energies of transition metals' compounds (d⁰ and d¹⁰ halides and oxides, metallocenes and two carbonyls), ωB97M-V is off by a mean of 0.22 eV (2.3%), which passes the limit of 5% that was set beforehand, as do its trends."], "members": [{"member": "MoCpCl(CO)2", "note": "The triplet of MoCpCl(CO)2 lies too close to its singlet to be sure of its spin.", "ωB97M-V": 7.44, "PBE0-D3(BJ)": 7.43, "r²SCAN-D4": 7.38, "B2GP-PLYP-D3(BJ)": 7.5}, {"member": "FeCpCl(CO)2", "ωB97M-V": 7.94, "PBE0-D3(BJ)": 7.8, "r²SCAN-D4": 7.81, "B2GP-PLYP-D3(BJ)": 7.82}, {"member": "RuCpCl(CO)2", "ωB97M-V": 8.27, "PBE0-D3(BJ)": 8.16, "r²SCAN-D4": 8.08, "B2GP-PLYP-D3(BJ)": 8.26}], "agreement": {"margin": 0.05, "all methods": {"on_each_member's_sign": {"agree": 3, "disagree": 0}, "on_each_pair's_order": {"agree": 3, "disagree": 0}}, "PBE0-D3(BJ) against ωB97M-V": {"on_each_member's_sign": {"agree": 3, "disagree": 0}, "on_each_pair's_order": {"agree": 3, "disagree": 0}, "mean_difference": -0.0867, "mean_absolute_difference_as_percent_of_the_mean_size": 1.1, "mean_absolute_difference_in_changes_between_members_as_percent_of_their_mean_size": 15.7}, "r²SCAN-D4 against ωB97M-V": {"on_each_member's_sign": {"agree": 3, "disagree": 0}, "on_each_pair's_order": {"agree": 3, "disagree": 0}, "mean_difference": -0.127, "mean_absolute_difference_as_percent_of_the_mean_size": 1.6, "mean_absolute_difference_in_changes_between_members_as_percent_of_their_mean_size": 15.7}, "B2GP-PLYP-D3(BJ) against ωB97M-V": {"on_each_member's_sign": {"agree": 3, "disagree": 0}, "on_each_pair's_order": {"agree": 3, "disagree": 0}, "mean_difference": -0.0233, "mean_absolute_difference_as_percent_of_the_mean_size": 0.8, "mean_absolute_difference_in_changes_between_members_as_percent_of_their_mean_size": 21.7}}}, {"quantity": "the adiabatic ionisation energy, in eV", "methods_and_checks": ["Single points in PySCF, in a triple-zeta basis with diffuse functions (quadruple zeta for CCSD(T)), on ωB97X-D3(BJ) structures, with a shared spin–orbit shift and, unless the value is vertical, zero-point energy. A member may never have been made. Each ion has the lowest form that any start reached. Other isomers weren't searched for, and may lie lower. The check that follows covers only the members that are marked as within it. On 23 measured adiabatic ionisation energies of transition metals' compounds (small oxides, carbonyls, Cp compounds and three monofluorides), ωB97M-V is off by a mean of 0.22 eV (2.9%), which passes the limit of 5% that was set beforehand, as do its trends."], "members": [{"member": "MoCpCl(CO)2", "note": "The triplet of MoCpCl(CO)2 lies too close to its singlet to be sure of its spin.", "ωB97M-V": 7.02, "PBE0-D3(BJ)": 7.11, "r²SCAN-D4": 7.16, "B2GP-PLYP-D3(BJ)": 7.21}, {"member": "FeCpCl(CO)2", "ωB97M-V": 7.61, "PBE0-D3(BJ)": 7.56, "r²SCAN-D4": 7.69, "B2GP-PLYP-D3(BJ)": 7.66}, {"member": "RuCpCl(CO)2", "ωB97M-V": 7.93, "PBE0-D3(BJ)": 7.9, "r²SCAN-D4": 7.89, "B2GP-PLYP-D3(BJ)": 8.01}], "agreement": {"margin": 0.05, "all methods": {"on_each_member's_sign": {"agree": 3, "disagree": 0}, "on_each_pair's_order": {"agree": 3, "disagree": 0}}, "PBE0-D3(BJ) against ωB97M-V": {"on_each_member's_sign": {"agree": 3, "disagree": 0}, "on_each_pair's_order": {"agree": 3, "disagree": 0}, "mean_difference": 0.00333, "mean_absolute_difference_as_percent_of_the_mean_size": 0.8, "mean_absolute_difference_in_changes_between_members_as_percent_of_their_mean_size": 15.4}, "r²SCAN-D4 against ωB97M-V": {"on_each_member's_sign": {"agree": 3, "disagree": 0}, "on_each_pair's_order": {"agree": 3, "disagree": 0}, "mean_difference": 0.06, "mean_absolute_difference_as_percent_of_the_mean_size": 1.2, "mean_absolute_difference_in_changes_between_members_as_percent_of_their_mean_size": 19.8}, "B2GP-PLYP-D3(BJ) against ωB97M-V": {"on_each_member's_sign": {"agree": 3, "disagree": 0}, "on_each_pair's_order": {"agree": 3, "disagree": 0}, "mean_difference": 0.107, "mean_absolute_difference_as_percent_of_the_mean_size": 1.4, "mean_absolute_difference_in_changes_between_members_as_percent_of_their_mean_size": 15.4}}}, {"quantity": "the adiabatic electron affinity, in eV", "methods_and_checks": ["Single points in PySCF, in a triple-zeta basis with diffuse functions (quadruple zeta for CCSD(T)), on ωB97X-D3(BJ) structures, with a shared spin–orbit shift and, unless the value is vertical, zero-point energy. A member may never have been made. Each ion has the lowest form that any start reached. Other isomers weren't searched for, and may lie lower. The check that follows covers only the members that are marked as within it. On 36 measured adiabatic electron affinities of transition metals' compounds (mostly oxides and carbonyls, with only two halides), ωB97M-V is off by a mean of 0.20 eV (9.8%), which passes the limit of 12% that was set beforehand, as do its trends."], "members": [{"member": "MoCpCl(CO)2", "note": "The triplet of MoCpCl(CO)2 lies too close to its singlet to be sure of its spin.", "ωB97M-V": 2.12, "PBE0-D3(BJ)": 2.2, "r²SCAN-D4": 2.26, "B2GP-PLYP-D3(BJ)": 2.23}, {"member": "FeCpCl(CO)2", "note": "In the reference determinant of B2GP-PLYP-D3(BJ), FeCpCl(CO)2⁻ is a mixture of spins (⟨S²⟩ is 1.11, against 0.75 for a pure doublet), which makes B2GP-PLYP-D3(BJ) less sure.", "ωB97M-V": 1.34, "PBE0-D3(BJ)": 1.49, "r²SCAN-D4": 1.52, "B2GP-PLYP-D3(BJ)": 1.32}, {"member": "RuCpCl(CO)2", "ωB97M-V": 1.08, "PBE0-D3(BJ)": 1.15, "r²SCAN-D4": 1.29, "B2GP-PLYP-D3(BJ)": 1.13}], "agreement": {"margin": 0.05, "all methods": {"on_each_member's_sign": {"agree": 3, "disagree": 0}, "on_each_pair's_order": {"agree": 3, "disagree": 0}}, "PBE0-D3(BJ) against ωB97M-V": {"on_each_member's_sign": {"agree": 3, "disagree": 0}, "on_each_pair's_order": {"agree": 3, "disagree": 0}, "mean_difference": 0.1, "mean_absolute_difference_as_percent_of_the_mean_size": 6.6, "mean_absolute_difference_in_changes_between_members_as_percent_of_their_mean_size": 7.7}, "r²SCAN-D4 against ωB97M-V": {"on_each_member's_sign": {"agree": 3, "disagree": 0}, "on_each_pair's_order": {"agree": 3, "disagree": 0}, "mean_difference": 0.177, "mean_absolute_difference_as_percent_of_the_mean_size": 11.7, "mean_absolute_difference_in_changes_between_members_as_percent_of_their_mean_size": 6.7}, "B2GP-PLYP-D3(BJ) against ωB97M-V": {"on_each_member's_sign": {"agree": 3, "disagree": 0}, "on_each_pair's_order": {"agree": 3, "disagree": 0}, "mean_difference": 0.0467, "mean_absolute_difference_as_percent_of_the_mean_size": 4.0, "mean_absolute_difference_in_changes_between_members_as_percent_of_their_mean_size": 12.5}}}, {"quantity": "the peak of the total cross section for ionisation by electrons, in Å²", "methods_and_checks": ["The binary-encounter-Bethe (BEB) model, on PySCF's Hartree–Fock orbitals with its threshold moved to DFT's ionisation energy, or on G₀W₀'s levels from ωB97X-D3(BJ). Both have core potentials beyond Ne. On 1 measured peak cross section of a transition metal's compound, BEB on Hartree–Fock's levels is off by 0.30 Å² (2.0%), but that is too few to judge."], "members": [{"member": "MoCpCl(CO)2", "note": "The triplet of MoCpCl(CO)2 lies too close to its singlet to be sure of its spin.", "BEB on Hartree–Fock's levels": 23.1, "BEB on G₀W₀'s levels": 26.9}, {"member": "FeCpCl(CO)2", "BEB on Hartree–Fock's levels": 21.2, "BEB on G₀W₀'s levels": 24.3}, {"member": "RuCpCl(CO)2", "BEB on Hartree–Fock's levels": 23.0, "BEB on G₀W₀'s levels": 27.1}], "agreement": {"BEB on G₀W₀'s levels against BEB on Hartree–Fock's levels": {"on_each_member's_sign": {"agree": 3, "disagree": 0}, "on_each_pair's_order": {"agree": 2, "disagree": 1}, "mean_difference": 3.67, "mean_absolute_difference_as_percent_of_the_mean_size": 16.3, "mean_absolute_difference_in_changes_between_members_as_percent_of_their_mean_size": 52.6}}}, {"quantity": "the mean static electronic polarisability, in Å³", "methods_and_checks": ["ωB97M-V without its VV10 term, in PySCF, with all electrons in x2c-TZVPPall and diffuse functions. The polarisability is the electronic part alone, from the dipole in small static fields. The check that follows covers only the members that are marked as within it. On 16 measured polarisabilities (of hydrides, halides, three metallocenes and OsO4), ωB97M-V is off by a mean of 0.31 Å³ (3.6%), which passes the limit of 6% that was set beforehand, as do its trends."], "members": [{"member": "MoCpCl(CO)2", "note": "The triplet of MoCpCl(CO)2 lies too close to its singlet to be sure of its spin.", "ωB97M-V": 20.1}, {"member": "FeCpCl(CO)2", "ωB97M-V": 17.7}, {"member": "RuCpCl(CO)2", "ωB97M-V": 19.0}]}]}